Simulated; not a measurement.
{"formula": "Co2AlSi2", "space_group": "P-3m1", "property": "core-level shift in X-ray photoemission", "of": {"line": "Co 2p", "reference": "CoTe₂, in space group 164"}, "method": {"name": "r²SCAN without spin–orbit coupling, with a core electron lifted to the Fermi level on one atom in a supercell of 40 atoms, and the valence electrons relaxed (ΔSCF). Our own script subtracts the reference crystal's result", "program": "VASP 6.6.1", "known_error": "In our tests on 43 lines of metals it missed the measured shifts by 0.3 eV on average, and Pd's and Pt's in intermetallics were about 0.6 too high."}, "notes": ["A positive shift is a higher binding energy than the reference's. The initial-state part is from the level's depth in the ground state, and the screening part is positive where the hole is screened less well than in the reference. Satellites, vibrations and surfaces are left out.", "The level's depth is from the crystal's own cell, and the screening part from two runs of the supercell with the same settings, with the hole and without. There the hole's atom is a species of its own, and the others may have softer PAW files.", "The reference was calculated at its structure as relaxed in r²SCAN+rVV10.", "The remaining notes are on the crystal's structure and ground state.", "A real form can lie above another if it is made at high pressure or temperature. DFT can also misrank two forms, as r²SCAN puts rutile above anatase, and hcp Co above bcc.", "r²SCAN puts the magnetic metals Cr, Fe and Co too low in energy beside many of their compounds, so one that has been made can seem unstable, most of all where that element is among its competing phases."], "structure": {"cell": {"a": 3.894, "c": 4.583}, "sites": [["Co", "2d", "1/3", "2/3", 0.1618], ["Al", "1a", 0, 0, 0], ["Si", "2d", "1/3", "2/3", 0.6519]], "relaxed_in": "r²SCAN", "starting_structure": "a calculated one from the Materials Project"}, "values": {"binding_energy_from_the_fermi_level_eV": 778.31, "binding_energy_shift_eV": 0.25, "initial_state_part_eV": 0.22, "screening_part_eV": 0.03, "counted_from": "the Fermi level", "reference_counted_from": "the Fermi level"}, "ground_state": {"method": "r²SCAN", "program": "our DFT code", "energy_above_hull_meV_per_atom": 31, "magnetic_order": "none"}, "notes_on_the_results": {"notes": ["The remaining notes are on the crystal's structure and ground state.", "The crystal lies 31 meV per atom above another structure of this formula, one from our own calculations in space group P3m1."]}, "run_times": {"this_property": ["VASP, r²SCAN ground state with its core levels, 2 runs: 57 s (5 atoms, 1,859 k-points) and 1.9 min (3 atoms, 3,600 k-points) on 16 vCPUs.", "VASP, r²SCAN ΔSCF core-level binding energy from a ground state and a core-hole run, 2 runs: 6.2 min (40 atoms, 4×4×4 k-mesh) and 18 min (54 atoms, 25 k-points) on 16 vCPUs.", "Together these used 7.2 vCPU-hours.", "Its runs, timed or not, include those on its reference."]}}